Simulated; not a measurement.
{"material": "amorphous SiO₂/largely crystalline HfO₂ with an oxide layer of 75% La and 25% Tl", "family": "dipole layers between amorphous silica and largely crystalline hafnia", "design": {"dopant": "Tl", "codopant": "La", "share": 75}, "added_cations_1e14_per_cm2": {"La": 5.44, "Tl": 1.81}, "method": "Learned potentials made this structure. NEP89 quenched the two films, and PET-MAD relaxed them, and then, with every mass set to 25 u, melted the middle of the stack at 5000 K, held it at 3200 K for 4.5 ps, cooled it to 1400 K in 9 ps and then to 100 K, and relaxed it. r²SCAN at 500 eV (PAW, Γ point, dipole correction) then relaxed it for up to 12 steps, towards 0.12 eV/Å. Atoms tagged 0 stayed where the potentials put them, and those tagged 2 moved as one body. The undoped stacks' and crystalline oxides' values were calculated beforehand in the DFT code, with the same PAW files. A threshold shift is the vacuum step of a blank, which is the same stack with a layer of HfO₂, less this stack's.", "check_against_measurements": "This method missed its check: for six elements, differences between mean shifts were 0.32 V off, where 0.25 was allowed and predicting no change gives 0.44. That supports a large change's direction, and not its size. The other quantities are unchecked. No measured shift was compared for Tl.", "limits": "There is no silicon channel, gate metal or fixed charge, and the layer was put at the interface by hand. The potentials have no explicit long-range electrostatics. PET-MAD's energies favour large dipoles more than r²SCAN's do, so it probably exaggerates differences between layers. The slab's free faces can set its gap. The melt's height is fixed by an assumed volume for each oxide, which the added thickness mostly repeats.", "note": "This is one small glass. Its step scatters from glass to glass by 0.6 to 1.2 V, depending on the layer, so only the mean of many is a prediction. A state's shares are as the DFT code divides it among the atoms, and another division would give other shares.", "zero_of_the_shifts": "The blank only adds HfO₂ to HfO₂, which should shift nothing, yet its vacuum step lies 0.26 ± 0.05 V from that of the stack with no layer, for an unknown cause. So the zero of these shifts is unsure by about that much, and those from the blank were mostly more negative than the measured ones.", "threshold_shift_of_all_cells_V": {"mean": -0.825, "standard_error": 0.069, "cells": 127, "mean_from_the_stack_with_no_layer": -0.556}, "r2SCAN": {"vacuum_step_hafnia_less_silica_eV": -0.949, "slab_gap_eV": 3.441, "highest_filled_state_shares": {"O": 0.67, "Si": 0.0, "Hf": 0.02, "La": 0.03, "Tl": 0.28}, "lowest_empty_state_shares": {"O": 0.4, "Si": 0.02, "Hf": 0.11, "La": 0.18, "Tl": 0.3}, "threshold_shift_V": -0.691, "largest_force_left_eV_per_angstrom": 0.676, "dopants": {"La": {"effective_coordination_number": 5.03, "oxygen_bond_angstrom": 2.429, "share_of_its_oxygens_on_Si": 0.33, "share_of_its_oxygens_on_Hf": 0.62}, "Tl": {"effective_coordination_number": 4.12, "oxygen_bond_angstrom": 2.612, "share_of_its_oxygens_on_Si": 0.33, "share_of_its_oxygens_on_Hf": 0.67}}, "Si_O_Si_bridges": 45, "oxygens_on_one_Si": 6, "O_O_bonds": 0}, "HSE06_on_that_structure": {"vacuum_step_hafnia_less_silica_eV": -1.051, "slab_gap_eV": 4.16}, "structure_from_the_learned_potentials": {"cell_angstrom": [10.5, 10.5, 29.0], "elements": "O O Si O Si O Si O O O O Si O Si O O Si O O O O O O Si O O O O Si O O O Si Si Si O O Si O O Si O Si O O Si Si O O Si O Si Si O Si Si O O O O O O O O O O O Si O O Si Si O O Hf Hf O O O Hf Hf O O O O Hf Hf O Hf O Hf Hf O O O O O O O Hf Hf O O O O O O O O O Hf Hf O O O Hf Hf O O Hf O Hf O O O O Hf O Hf Hf O Hf Hf O O O O O Hf O Hf O O O La O O Tl La La La La O O La O Tl O O O O O", "tags": "000011001110110101010000001100001000010110110011101011110100011001001010111221221112122122212111212211112111122112121222212221112221122212121221111111111111111111", "positions_angstrom": [[2.664, 7.051, 7.302], [5.564, 3.476, 7.774], [6.219, 0.589, 6.804], [2.446, 10.055, 8.714], [3.819, 4.716, 12.73], [6.633, 9.877, 9.753], [6.163, 3.412, 6.273], [1.375, 8.033, 5.269], [8.441, 9.156, 11.382], [7.393, 7.131, 10.088], [8.136, 1.318, 17.568], [8.824, 4.387, 7.091], [4.24, 6.057, 11.964], [4.926, 2.402, 11.439], [7.292, 1.156, 7.916], [1.38, 5.448, 10.22], [5.41, 6.345, 5.78], [4.084, 7.172, 9.636], [6.736, 7.254, 5.47], [0.037, 10.081, 9.888], [0.376, 8.959, 7.521], [8.032, 5.595, 7.771], [9.531, 3.603, 8.331], [0.558, 3.048, 8.353], [3.46, 4.846, 8.352], [6.916, 9.828, 6.069], [3.184, 8.526, 11.869], [6.331, 1.914, 10.638], [0.179, 8.973, 5.922], [4.008, 6.889, 5.086], [3.392, 2.081, 8.374], [5.607, 4.732, 5.456], [1.31, 4.045, 11.011], [7.649, 8.38, 6.261], [3.836, 6.4, 8.229], [9.908, 4.815, 5.951], [5.872, 1.86, 5.807], [9.491, 10.397, 11.072], [5.21, 6.528, 7.378], [1.34, 7.972, 9.88], [9.75, 5.392, 12.681], [7.77, 8.082, 7.872], [4.257, 7.531, 11.248], [9.791, 6.699, 9.127], [9.162, 8.438, 5.624], [3.307, 0.58, 7.751], [8.238, 6.842, 8.752], [10.183, 0.49, 12.379], [10.457, 4.038, 11.944], [0.934, 4.253, 5.845], [2.546, 3.912, 12.016], [4.21, 3.451, 8.637], [7.155, 0.906, 9.581], [9.164, 2.614, 14.974], [1.058, 9.274, 8.951], [7.038, 8.606, 10.719], [0.987, 2.714, 5.224], [4.366, 3.35, 10.237], [1.383, 4.032, 7.374], [1.86, 5.415, 5.212], [4.829, 0.07, 7.5], [1.122, 2.915, 9.867], [8.594, 1.101, 10.346], [2.594, 0.757, 6.296], [7.766, 3.491, 6.292], [7.357, 0.823, 13.709], [0.278, 0.039, 5.416], [2.464, 6.873, 5.682], [5.723, 8.243, 11.573], [0.528, 1.597, 7.605], [0.409, 6.733, 10.273], [1.073, 1.298, 6.075], [9.79, 10.04, 15.651], [8.265, 4.908, 12.909], [8.8, 5.097, 19.856], [2.515, 8.728, 23.494], [1.045, 8.731, 22.1], [10.49, 5.603, 14.104], [9.016, 8.739, 21.893], [2.517, 1.726, 23.493], [8.942, 8.955, 19.791], [10.201, 0.008, 20.221], [4.298, 1.186, 12.256], [1.369, 10.479, 23.914], [10.164, 8.744, 18.179], [2.516, 5.224, 23.491], [10.433, 3.477, 22.378], [1.941, 5.511, 19.284], [7.77, 5.229, 23.478], [3.814, 6.976, 23.864], [5.179, 6.978, 22.388], [4.053, 1.685, 19.677], [3.813, 10.477, 23.869], [7.25, 6.269, 16.779], [6.476, 2.547, 15.583], [5.124, 1.421, 18.037], [9.016, 1.728, 21.896], [7.732, 0.147, 19.759], [1.048, 5.226, 22.095], [5.177, 10.478, 22.39], [3.859, 5.055, 19.732], [7.637, 8.593, 18.192], [5.073, 10.451, 20.289], [0.514, 6.989, 16.541], [3.762, 8.732, 21.908], [6.687, 10.137, 16.091], [10.085, 7.048, 20.226], [2.766, 0.223, 15.277], [4.977, 3.473, 20.319], [6.291, 8.729, 22.094], [5.18, 3.477, 22.387], [1.005, 3.764, 18.364], [10.297, 3.47, 20.224], [6.294, 1.726, 22.101], [3.237, 5.046, 14.205], [10.435, 6.978, 22.376], [3.769, 8.927, 19.72], [9.066, 6.981, 23.846], [6.623, 10.476, 23.912], [7.768, 8.729, 23.479], [9.019, 5.23, 21.893], [6.161, 6.992, 18.327], [1.369, 3.478, 23.914], [9.065, 10.481, 23.856], [3.765, 1.725, 21.907], [1.528, 4.387, 16.521], [1.605, 6.049, 15.102], [7.935, 3.469, 19.119], [7.771, 1.727, 23.484], [10.431, 10.481, 22.381], [3.814, 3.474, 23.863], [6.484, 10.463, 18.115], [9.111, 1.717, 19.472], [6.294, 5.229, 22.093], [6.624, 3.482, 23.909], [1.372, 6.975, 23.909], [4.668, 6.984, 20.161], [9.064, 3.48, 23.849], [0.776, 6.99, 18.524], [3.765, 5.224, 21.907], [8.302, 0.853, 15.53], [1.047, 1.729, 22.099], [6.625, 6.98, 23.907], [7.4, 6.485, 19.758], [1.929, 9.682, 13.297], [2.722, 0.201, 19.222], [9.942, 5.232, 18.207], [1.154, 2.61, 14.607], [1.395, 10.303, 17.299], [5.115, 0.931, 14.618], [8.343, 2.531, 12.658], [7.815, 3.874, 16.657], [5.062, 3.595, 12.639], [4.873, 5.401, 18.055], [8.867, 7.976, 16.241], [2.325, 8.225, 18.517], [4.133, 3.63, 16.433], [10.184, 6.673, 11.737], [2.848, 3.181, 18.932], [1.956, 7.825, 14.442], [5.097, 8.795, 18.207], [0.191, 1.934, 18.075]]}, "structure_after_r2SCAN": {"cell_angstrom": [10.5, 10.5, 29.0], "elements": "O O Si O Si O Si O O O O Si O Si O O Si O O O O O O Si O O O O Si O O O Si Si Si O O Si O O Si O Si O O Si Si O O Si O Si Si O Si Si O O O O O O O O O O O Si O O Si Si O O Hf Hf O O O Hf Hf O O O O Hf Hf O Hf O Hf Hf O O O O O O O Hf Hf O O O O O O O O O Hf Hf O O O Hf Hf O O Hf O Hf O O O O Hf O Hf Hf O Hf Hf O O O O O Hf O Hf O O O La O O Tl La La La La O O La O Tl O O O O O", "tags": "000011001110110101010000001100001000010110110011101011110100011001001010111221221112122122212111212211112111122112121222212221112221122212121221111111111111111111", "positions_angstrom": [[2.664, 7.051, 7.302], [5.564, 3.476, 7.774], [6.219, 0.589, 6.804], [2.446, 10.055, 8.714], [4.064, 4.783, 12.537], [6.719, 9.837, 9.72], [6.163, 3.412, 6.273], [1.375, 8.033, 5.269], [8.586, 9.12, 11.285], [7.449, 7.093, 10.074], [8.644, 1.112, 16.992], [8.824, 4.387, 7.091], [4.395, 6.1, 11.722], [4.9, 2.364, 11.343], [7.292, 1.156, 7.916], [1.409, 5.571, 10.246], [5.41, 6.345, 5.78], [4.124, 7.276, 9.544], [6.736, 7.254, 5.47], [-0.045, 10.287, 9.709], [0.376, 8.959, 7.521], [8.032, 5.595, 7.771], [9.531, 3.603, 8.331], [0.558, 3.048, 8.353], [3.46, 4.846, 8.352], [6.916, 9.828, 6.069], [3.407, 8.711, 11.679], [6.223, 1.885, 10.462], [0.179, 8.973, 5.922], [4.008, 6.889, 5.086], [3.392, 2.081, 8.374], [5.607, 4.732, 5.456], [1.334, 4.155, 11.014], [7.649, 8.38, 6.261], [3.836, 6.4, 8.229], [9.908, 4.815, 5.951], [5.872, 1.86, 5.807], [9.527, 10.457, 11.03], [5.21, 6.528, 7.378], [1.215, 8.138, 10.016], [9.724, 5.388, 12.694], [7.77, 8.082, 7.872], [4.398, 7.62, 11.132], [9.836, 6.705, 9.103], [9.162, 8.438, 5.624], [3.307, 0.58, 7.751], [8.282, 6.842, 8.732], [10.385, 0.343, 12.3], [10.476, 4.085, 11.936], [0.934, 4.253, 5.845], [2.575, 4.121, 12.078], [4.21, 3.451, 8.637], [7.171, 0.882, 9.56], [9.372, 2.446, 14.576], [1.013, 9.356, 8.95], [7.162, 8.588, 10.692], [0.987, 2.714, 5.224], [4.245, 3.361, 10.238], [1.383, 4.032, 7.374], [1.86, 5.415, 5.212], [4.829, 0.07, 7.5], [1.167, 3.013, 9.865], [8.539, 1.158, 10.422], [2.594, 0.757, 6.296], [7.766, 3.491, 6.292], [7.64, 0.557, 13.312], [0.278, 0.039, 5.416], [2.464, 6.873, 5.682], [5.874, 8.244, 11.58], [0.528, 1.597, 7.605], [0.375, 6.81, 10.329], [1.073, 1.298, 6.075], [10.353, 9.75, 15.068], [8.199, 5.017, 12.843], [9.447, 4.907, 19.316], [3.23, 8.522, 22.93], [1.759, 8.526, 21.536], [10.382, 5.53, 14.18], [9.73, 8.534, 21.329], [3.232, 1.521, 22.929], [9.581, 8.731, 19.25], [10.891, -0.224, 19.62], [4.307, 1.21, 12.241], [2.084, 10.274, 23.351], [10.749, 8.431, 17.642], [3.231, 5.019, 22.927], [11.147, 3.272, 21.814], [2.65, 5.26, 18.672], [8.484, 5.024, 22.914], [4.529, 6.771, 23.3], [5.894, 6.773, 21.824], [4.721, 1.499, 19.092], [4.528, 10.272, 23.305], [7.907, 6.065, 16.286], [6.668, 2.576, 14.766], [5.702, 1.177, 17.383], [9.73, 1.523, 21.332], [8.42, -0.048, 19.256], [1.762, 5.021, 21.531], [5.892, 10.273, 21.827], [4.561, 4.827, 19.162], [8.231, 8.41, 17.704], [5.827, 10.273, 19.687], [1.47, 6.898, 16.101], [4.476, 8.527, 21.344], [7.233, 9.89, 15.63], [10.757, 6.836, 19.729], [3.195, -0.192, 15.088], [5.674, 3.255, 19.746], [7.006, 8.524, 21.531], [5.895, 3.272, 21.824], [1.604, 3.54, 17.823], [10.948, 3.278, 19.671], [7.008, 1.521, 21.537], [3.784, 5.168, 14.071], [11.149, 6.773, 21.813], [4.47, 8.736, 19.212], [9.781, 6.776, 23.282], [7.338, 10.271, 23.349], [8.483, 8.524, 22.916], [9.734, 5.025, 21.329], [6.813, 6.806, 17.792], [2.084, 3.273, 23.351], [9.779, 10.276, 23.292], [4.48, 1.52, 21.343], [1.849, 4.015, 15.91], [1.874, 5.818, 14.589], [8.557, 3.251, 18.648], [8.486, 1.522, 22.92], [11.146, 10.276, 21.817], [4.528, 3.268, 23.3], [7.112, 10.238, 17.659], [9.727, 1.524, 18.95], [7.008, 5.024, 21.53], [7.339, 3.276, 23.345], [2.086, 6.77, 23.345], [5.372, 6.763, 19.604], [9.779, 3.274, 23.285], [1.465, 6.761, 18.081], [4.48, 5.019, 21.344], [8.839, 0.507, 14.941], [1.762, 1.524, 21.535], [7.34, 6.775, 23.344], [8.08, 6.311, 19.223], [1.949, 9.606, 13.09], [3.404, 0.007, 18.818], [10.593, 5.099, 17.689], [1.307, 2.298, 14.202], [1.922, 10.092, 17.025], [5.444, 0.487, 14.45], [7.879, 2.718, 12.607], [8.053, 3.602, 16.225], [5.25, 3.628, 12.406], [5.608, 5.128, 17.506], [9.585, 7.586, 15.68], [2.908, 8.066, 18.237], [4.495, 3.47, 15.805], [10.109, 6.678, 11.755], [3.468, 2.943, 18.39], [1.732, 7.416, 13.523], [5.688, 8.569, 17.63], [0.754, 1.719, 17.556]]}, "run_times": ["melt and quench of 2 cells with the learned potential PET-MAD, 64 runs (162 atoms): 4,202 to 8,250 s each on 4 vCPUs (AMD EPYC).", "r²SCAN relaxation, 127 runs (162 atoms): 141 to 1,299 s each on 16 vCPUs (AMD EPYC, Intel Xeon).", "HSE06 single point, 4 runs (162 atoms): 503 to 770 s each on 16 vCPUs (AMD EPYC, Intel Xeon)."]}